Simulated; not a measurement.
{"formula": "La3ZnAlS7", "space_group": "P6_3", "property": "piezoelectric response", "method": {"name": "r²SCAN, from the Berry phases and stresses of strained cells, the Born charges and the vibrations at Γ, at 0 K", "program": "dft", "known_error": "In our tests of r²SCAN on three crystals like wurtzite, d₃₃ was 2 to 20% from the measured one, and a soft crystal's coefficients, or those whose electrons' and atoms' parts largely cancel, can be much further off."}, "notes": ["The coefficients are the independent ones of one domain, in Voigt's notation, with x along a and y in the plane of a and b. e is for a held strain, and d for a free crystal.", "The remaining notes are on the crystal's structure and ground state.", "The gap in r²SCAN is typically 20 to 30% too narrow, by our tests."], "caution": "The crystal's structure or ground state is in some doubt; see the notes after the results.", "structure": {"cell": {"a": 10.277, "c": 6.118}, "sites": [["La", "6c", 0.1377, 0.3752, 0], ["Zn", "2a", 0, 0, 0.0635], ["Al", "2b", "1/3", "2/3", 0.4189], ["S", "2b", "1/3", "2/3", 0.7827], ["S", "6c", 0.0927, 0.2486, 0.5334], ["S", "6c", 0.1037, 0.5831, 0.2723]], "relaxed_in": "r²SCAN", "starting_structure": "a calculated one from the Materials Project"}, "values": {"largest_longitudinal_e_C_per_m2": 1.22, "largest_longitudinal_d_pC_per_N": 41.3, "largest_shear_d_pC_per_N": 44.1, "size_of_hydrostatic_d_pC_per_N": 11.3, "largest_longitudinal_g_mV_m_per_N": 204, "largest_thickness_coupling_k2_percent": 13.8, "largest_shear_thickness_coupling_k2_percent": 15.1, "largest_clamped_film_e31f_C_per_m2": 1.15, "largest_harvesting_figure_GPa": 7.7, "e_C_per_m2": {"e14": 0.0, "e15": 0.14, "e31": 0.23, "e33": -1.22}, "d_pC_per_N": {"d14": -0.1, "d15": 4.3, "d31": 15.0, "d33": -41.3}, "elastic_constants_GPa": {"C11": 112, "C12": 35.0, "C13": 47.8, "C33": 64.2, "C44": 32.8}}, "ground_state": {"method": "r²SCAN", "program": "dft", "energy_above_hull_meV_per_atom": 7, "magnetic_order": "none"}, "notes_on_the_results": {"notes": ["The longitudinal e is largest in size along c, at −1.22 C/m². Of that, −0.16 comes from the electrons with the atoms held, and −1.06 from the atoms' shifts, to which the vibration at 133 cm⁻¹ (84% S, by kinetic energy) gives −0.67.", "A plate's most nearly longitudinal thickness vibration has a coupling k² of up to 13.8%, with the plate's normal along c. Along it, the static permittivity with the cell held is 16.4, and the stiffness against stretching is 64 GPa. A shear thickness vibration's k² is up to 15.1%, with the normal along any direction 32° from c. Its motion is along (x, y, z) = (0.73, 0.00, −0.68) if the normal lies between x and z, with an e of 0.69 C/m² in size and a stiffness at zero field of 19.1 GPa. The static permittivity along that normal is 15.9.", "In a film that its substrate holds in the plane, the transverse coefficient e₃₁,f, which is the charge on its faces for a stretch in the plane, is up to 1.15 C/m² in size, with the film's normal along any direction 14° from c. With that normal, e₃₁,f is +1.15 C/m² for a stretch along (x, y, z) = (0.00, 1.00, 0.00) if the normal lies between x and z, against +0.95 for one across that. Of the +1.15, +0.17 comes from the electrons with the atoms held, and +0.98 from the atoms' shifts, to which the vibration at 44 cm⁻¹ (54% Zn, 33% La and 12% S, by kinetic energy) gives +0.62. The harvesting figure e₃₁,f²/ε is up to 7.7 GPa, with the normal along any direction 10° from c, where e₃₁,f is 1.14 C/m² in size and the film's relative permittivity is 19.1.", "In size, the largest longitudinal d is 41.3 pC/N, along c. The largest voltage coefficient g of a plate with electrodes on its faces, which is d over the free crystal's permittivity, both along its normal, is 204 mV m/N, along c. The largest shear coefficient of any cut is 44.1 pC/N in size, with the field along any direction 35° from c, and the shear in a plane that contains the field. The hydrostatic coefficient, which is the polarisation that an equal pressure on all sides gives, is 11.3 pC/N in size. For a field along the polar axis, in whichever sense gives the larger result, the least of the three principal strain coefficients is −15.0 pC/N.", "The remaining notes are on the crystal's structure and ground state.", "The crystal's relaxation moved far from the starting structure."]}, "run_times": {"this_property": ["r²SCAN DFPT Γ-point phonons, permittivity and Born charges with their ground state (24 atoms, 45 k-points, further k-points of its own for the field's response): 2.3 min on 16 vCPUs (AMD EPYC).", "r²SCAN single point with Berry-phase polarisation, 3 runs (24 atoms, 36 k-points): 99 s to 2.9 min each on 4 vCPUs (AMD EPYC), summing to 7.5 min.", "r²SCAN single point with Berry-phase polarisation, 2 runs (24 atoms, 36 k-points): 63 to 74 s each on 16 vCPUs (AMD EPYC).", "Together these used 1.7 vCPU-hours."]}}